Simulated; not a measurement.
{"formula": "K3Y3TeS8", "space_group": "R-3m", "property": "Bader charges", "method": {"name": "r²SCAN+rVV10, with Bader's analysis of the density", "program": "our DFT code", "known_error": "In our tests on over 100 crystals, our DFT code's and VASP's mean charges of an element differed by 0.01 e in the median, and by about 0.3 e at most, in perchlorates, where our DFT code's match a calculation with all the electrons."}, "notes": ["Sites are numbered by element in the order of the structure's list, and are given only where an element's atoms differ by 0.05 e or more.", "A Bader charge is not an oxidation state: in a salt it's usually smaller, and in an alloy it also counts how the atoms share the space.", "Our own script averages the atoms' charges, and gives any maximum of the density on a bond between two like atoms of a non-metal or metalloid to those atoms.", "The values leave out spin–orbit coupling.", "The remaining notes are on the crystal's structure and ground state.", "The gap in r²SCAN+rVV10 is typically 20 to 30% too narrow, by our tests."], "structure": {"cell": {"a": 7.959, "c": 22.087}, "sites": [["K", "9d", 0.5, 0, 0.5], ["Y", "9e", 0.5, 0, 0], ["Te", "3a", 0, 0, 0], ["S", "6c", 0, 0, 0.2658], ["S", "18h", 0.1627, 0.8373, 0.0666]], "relaxed_in": "r²SCAN+rVV10", "starting_structure": "a calculated one from the Alexandria database"}, "values": {"mean_charges_e": {"K": 0.82, "Y": 2.03, "Te": 1.29, "S": -1.23}, "charges_of_unlike_sites_e": {"S1": -1.41, "S2": -1.17}, "mean_basin_volumes_Å3": {"K": 21.3, "Y": 14.5, "Te": 19.6, "S": 33.5}}, "ground_state": {"method": "r²SCAN+rVV10", "program": "our DFT code", "energy_above_hull_meV_per_atom": 12, "magnetic_order": "none"}, "notes_on_the_results": {"notes": ["The basins leave out 2% of the cell, where the density is under 0.001 electrons per bohr³."]}, "run_times": {"this_property": ["Our DFT code, r²SCAN+rVV10 single point with Bader charges (15 atoms, 100 k-points): 34 s on 4 vCPUs (Intel Xeon)."]}}